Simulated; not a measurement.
{"formula": "SrMnRhGe2", "space_group": "I-4m2", "property": "surface energy and work function", "of": {"face": "(1 0 3)", "terminations": ["Rh, with Ge at 0.36 Å beneath it as cut", "Mn, with Ge at 0.33 Å beneath it as cut"]}, "method": {"name": "r²SCAN on a slab", "program": "dft", "known_error": "In our r²SCAN tests on four faces of Fe and Ni, work functions were 0.25 to 1.0 eV too low, and Fe's mean surface energy matched measurement; other magnets' are untested."}, "notes": ["The slab was started in the crystal's magnetic order, and no other was tried at the face.", "The surface stress is rough: in our test on one face of a metal, it went from 0.8 to 1.9 N/m with the mesh and the thickness.", "The moments are sizes, for each element's outermost atoms, however deep those lie. Each is within a sphere whose radius is about 0.4 of its atom's shortest bond, so a change in that bond at the face changes the value by that alone.", "The cut breaks 11.5 Sr–Ge (3.26 to 3.27 Å), 8.6 Sr–Mn (3.45 to 3.46 Å), 8.6 Sr–Rh (3.45 to 3.47 Å), 5.7 Mn–Rh (2.96 Å), 2.9 Ge–Ge (2.75 Å), 2.9 Mn–Ge (2.49 Å) and 2.9 Rh–Ge (2.50 Å) bonds per nm², for the two new faces together.", "The slab's two sides differ, so its energy and stress are their means, and any pair of numbers is in the order of the terminations.", "The slab is bare and stoichiometric. A learned potential (PET-OMat) chose its cut and starting positions, from which r²SCAN relaxed it, with its middle held. A reconstruction may have been missed, and no other thickness was tried.", "The remaining notes are on the crystal's structure and ground state.", "r²SCAN can give a metal moments that are too large, or that the real one lacks, and can choose the wrong order."], "caution": "The crystal's structure or ground state is in some doubt; see the notes after the results.", "structure": {"cell": {"a": 4.173, "c": 11.057}, "sites": [["Sr", "2a", 0, 0, 0], ["Mn", "2c", 0, 0.5, 0.25], ["Rh", "2d", 0, 0.5, 0.75], ["Ge", "4e", 0, 0, 0.374]], "relaxed_in": "r²SCAN", "starting_structure": "a calculated one from the Alexandria database", "slab": {"atoms": 40, "thickness_A": 11.1, "surface_cell": {"a": 4.17, "b": 16.71, "gamma": 90.0}}}, "values": {"mean_surface_energy_J_per_m2": 1.02, "work_function_eV": [3.92, 3.51], "mean_tensile_surface_stress_averaged_over_directions_N_per_m": 0.1, "outer_atoms_move_out_from_slab_middle_A": [{"Rh": -0.41}, {"Mn": -0.23}], "moment_within_spheres_of_topmost_atoms_μB": [{"Mn": 3.54}, {"Mn": 3.83}], "their_moment_within_spheres_in_the_crystal_μB": [{"Mn": 3.5}, {"Mn": 3.49}]}, "ground_state": {"method": "r²SCAN", "program": "dft", "energy_above_hull_meV_per_atom": 53, "magnetic_order": "antiferromagnetic"}, "notes_on_the_results": {"notes": ["Another cut of this face gives 1.0 J/m², as the mean of its two sides.", "The remaining notes are on the crystal's structure and ground state.", "In its magnetic order, a distortion shifts atoms by up to 0.03 Å, which is averaged out in the structure that is given."]}, "run_times": {"this_property": ["The learned potential PET-OMat, first guess at the structure, which DFT may not use (20 atoms): 8 s on 4 vCPUs (Intel Xeon).", "The learned potential PET-OMat, screening and relaxations of candidate slabs, 4 runs: from 41 s (at most 100 atoms, 1 face) to 1.8 min (at most 96 atoms, 8 faces) on 16 vCPUs, summing to 4.7 min.", "r²SCAN relaxation in a fixed cell, 6 runs (spin-polarised, cell with vacuum, 5 steps): from 59 s (20 atoms, 81 k-points) to 2.7 min (40 atoms, 27 k-points) on 16 vCPUs, summing to 9.3 min.", "r²SCAN single point, 9 runs (spin-polarised): from 66 s (20 atoms, 169 k-points, cell with vacuum) to 4.7 min (40 atoms, 52 k-points, cell with vacuum) on 16 vCPUs, summing to 25 min.", "Together these used 10 vCPU-hours.", "These runs were for 6 cuts of its faces together."]}}